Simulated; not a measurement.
{"formula": "KPuCl5", "space_group": "C2/c", "property": "Bader charges", "method": {"name": "r²SCAN+U (U = 1 eV on Pu), with Bader's analysis of the density", "program": "our DFT code", "known_error": "In our tests on over 100 crystals, our DFT code's and VASP's mean charges of an element differed by 0.01 e in the median, and by about 0.3 e at most, in perchlorates, where our DFT code's match a calculation with all the electrons."}, "notes": ["Sites are numbered by element in the order of the structure's list, and are given only where an element's atoms differ by 0.05 e or more.", "A Bader charge is not an oxidation state: in a salt it's usually smaller, and in an alloy it also counts how the atoms share the space.", "Our own script averages the atoms' charges, and gives any maximum of the density on a bond between two like atoms of a non-metal or metalloid to those atoms.", "The values leave out spin–orbit coupling.", "The remaining notes are on the crystal's structure and ground state.", "r²SCAN+U can choose the wrong magnetic order, or give one to a crystal that really has none."], "caution": "The crystal's structure or ground state is in some doubt; see the notes after the results.", "values": {"mean_charges_e": {"K": 0.89, "Pu": 2.3, "Cl": -0.64}, "charges_of_unlike_sites_e": {"Cl1": -0.68, "Cl2": -0.64, "Cl3": -0.61}, "mean_basin_volumes_Å3": {"K": 22.3, "Pu": 18.2, "Cl": 35.5}}, "structure": {"cell": {"a": 11.974, "b": 8.339, "c": 10.599, "beta": 114.38}, "sites": [["K", "4e", 0, 0.4671, 0.25], ["Pu", "4a", 0, 0, 0], ["Cl", "4e", 0, 0.0747, 0.25], ["Cl", "8f", 0.0742, 0.2907, 1.0021], ["Cl", "8f", 0.217, 0.1094, 0.6186]], "relaxed_in": "r²SCAN+U (U = 1 eV on Pu)", "starting_structure": "a calculated one from the Alexandria database"}, "ground_state": {"method": "r²SCAN+U", "program": "our DFT code", "energy_above_hull_meV_per_atom": 39, "magnetic_order": "ferromagnetic", "kind_of_order_is_decided_in_this_method": false}, "notes_on_the_results": {"notes": ["The basins leave out 10% of the cell, where the density is under 0.001 electrons per bohr³.", "The remaining notes are on the crystal's structure and ground state.", "The ground state's moments on plutonium are the spins alone, without the orbital moments that spin–orbit coupling brings. The real moments on plutonium, and their order, may be quite different, or they may vanish.", "The magnetic order is undecided, since the lowest states are too close to rank with confidence."]}, "run_times": {"this_property": ["Our DFT code, r²SCAN+U single point with Bader charges (14 atoms, 120 k-points, spin-polarised): 89 s on 16 vCPUs (Intel Xeon)."]}}